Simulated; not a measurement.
{"formula": "GdInI6", "space_group": "C2", "property": "orbital make-up of the electronic states", "method": {"name": "r²SCAN+rVV10, with Löwdin's projections of the states", "program": "our DFT code", "known_error": "In our tests on 61 crystals, our DFT code and VASP agreed within 0.05 eV on a centre and 1 point on a share nine times in ten, but another choice of orbitals often changes a share by 10 to 60% of itself, and typically moves a centre by 0.1 eV, or by 0.3 for an early metal's d and 0.7 for a metal's p."}, "notes": ["Our DFT code projects the states on free atoms' orbitals, made orthogonal by Löwdin's method, and our own script averages over energy, so counts and shares are approximate.", "A shell's centre is the mean energy of the middle 80% of its filled states, over all its element's atoms, and its marks are the means around their 10% and 90% points. Its count includes its share of the bonds, so a formally empty shell has one too.", "r²SCAN puts Gd's filled 4f states about 3 eV too high, and its empty ones too low.", "Energies are from the valence-band top, and states are counted down to −12 eV, or −17 for Gd 5d, In 5s, In 5p and I 5p. A shell may have gaps between its marks, so its centre is a mean and needn't be a level. Weight in a distant band can pull a mark far out, and the centre too.", "The shares of the highest filled and the lowest empty state are means over any states that are degenerate with them. Those within 0.3 eV can differ, since a flatter band nearby can outweigh that state.", "The rest of the states lies in shells that aren't named, such as most elements' outer s, or in no orbital, as between the atoms. Most metals' empty p shells aren't projected on, so their neighbours' counts and shares take in part of that weight.", "The d shell of Gd is wide enough to take in part of the neighbours' states, so its weight in the filled states can be too high.", "These states are calculated without spin–orbit coupling, which would split Gd 4f, I 5p and In 5p.", "The remaining notes are on the crystal's structure and ground state.", "The gap of a halide in r²SCAN+rVV10 is typically 25 to 35% too narrow, by our tests.", "With spin–orbit coupling a gap in r²SCAN+rVV10 is usually too narrow, so it needn't be nearer the real one than the gap without.", "r²SCAN+rVV10 can choose the wrong magnetic order, or give one to a crystal that really has none."], "caution": "The crystal's structure or ground state is in some doubt; see the notes after the results.", "structure": {"cell": {"a": 7.409, "b": 12.842, "c": 7.354, "beta": 109.27}, "sites": [["Gd", "2a", 0, 0, 0], ["In", "2a", 0, 0.6673, 0], ["I", "4c", 0.2396, 0.8282, 0.2528], ["I", "4c", 0.2396, 0.6671, 0.7536], ["I", "4c", 0.2433, 0.5077, 0.2501]], "relaxed_in": "r²SCAN+rVV10", "starting_structure": "a calculated one from the Open Quantum Materials Database"}, "values": {"filled_shells": {"Gd 5d": {"electrons_per_atom": 1.8, "centre_eV": null, "lower_mark_eV": null, "upper_mark_eV": -0.8}, "Gd 4f": {"electrons_per_atom": 7.1, "centre_eV": -4.6, "lower_mark_eV": -4.6, "upper_mark_eV": -4.6}, "In 5s": {"electrons_per_atom": 1.0, "centre_eV": -5.51, "lower_mark_eV": -11.3, "upper_mark_eV": -4.6}, "In 5p": {"electrons_per_atom": 1.7, "centre_eV": null, "lower_mark_eV": null, "upper_mark_eV": -1.9}, "I 5p": {"electrons_per_atom": 5.2, "centre_eV": -1.41, "lower_mark_eV": -2.9, "upper_mark_eV": -0.4}}, "shares_within_0.3_eV_of_the_valence_band_top_percent": {"I 5p": 97, "Gd 5d": 1, "Gd 4f": 1, "the rest": 1}, "shares_within_0.3_eV_of_the_conduction_band_bottom_percent": {"In 5s": 39, "I 5p": 39, "Gd 5d": 14, "Gd 4f": 3, "the rest": 5}, "shares_of_the_highest_filled_state_percent": {"I 5p": 99, "Gd 5d": 1}, "shares_of_the_lowest_empty_state_percent": {"In 5s": 40, "I 5p": 37, "Gd 5d": 18, "the rest": 5}, "other_spins_edge_below_the_valence_band_top_eV": 0.05, "other_spins_edge_above_the_conduction_band_bottom_eV": 0.07, "top_and_bottom_have_opposite_spins": false}, "ground_state": {"method": "r²SCAN+rVV10", "program": "our DFT code", "energy_above_hull_meV_per_atom": 16, "magnetic_order": "ferromagnetic", "kind_of_order_is_decided_in_this_method": false}, "notes_on_the_results": {"notes": ["Part of Gd 5d lies far down, among the s bands, which pull its lower mark down to −10.7 eV, and can pull its centre too, which comes out at −2.60 eV, so neither is given as a value.", "Part of In 5p lies far down, among the s bands, which pull its lower mark down to −11.7 eV, and can pull its centre too, which comes out at −5.19 eV, so neither is given as a value.", "The remaining notes are on the crystal's structure and ground state.", "The magnetic order is undecided, since the lowest states are too close to rank with confidence. The spins lie 7.4 Å or more apart and hardly couple, so they would be paramagnetic at all but the lowest temperatures.", "The gap depends on the order: in r²SCAN+rVV10 and on the same k-points, another state, with opposed spins and no net moment, has a gap that is 0.06 eV wider."]}, "run_times": {"this_property": ["Our DFT code, r²SCAN+rVV10 single point with density of states (8 atoms, 4×4×4 k-mesh, 648-point k-mesh for the density of states, spin-polarised): 3.2 min on 16 vCPUs (Intel Xeon)."]}}